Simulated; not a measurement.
{"property": "migration barrier, by several methods", "host": "HfO2", "host_structure": "polar orthorhombic", "defect": "interstitial P", "charge": 5, "unpaired_electrons": 0, "definition": "The highest point of the lowest path that was found on which the guest can travel without end in at least one direction, counted from the defect's lowest form (a form is a relaxed local minimum), at a fixed charge and spin. As for diffusion in equilibrium, the path needn't pass through that form, though a guest that starts there has to get out of it first. The guest may take a host atom's site while that atom stays beside it (within 3.3 Å for the lowest form, unless the path has a lower one, and about 4.7 Å on the way, or 0.3 Å more in the larger cell). It leaves out the energy to form the defect, and any trapping at others. That path is r²SCAN's, for travel along [0 0 1]. A rough first look in r²SCAN tried the charges +5, +3, +1 and −1. This one was taken as the lowest of those over part of the gap. It needn't be the stable one at a given Fermi level.", "in_every_method": "The structures are r²SCAN's, in fixed supercells on the host's r²SCAN lattice, and the other methods' values are at those. A method shares the doubts of those that it builds on. There is no zero-point, thermal or spin–orbit term, and the two functionals have no added dispersion term. The values are for supercells with no spin polarisation, and a state with opposite moments on two parts of the defect can be lower. A charged cell has a uniform background, and no correction, which would nearly cancel in a barrier.", "check_against_measurements": "The only measured barriers of interstitials in oxides were of H, Li and He in TiO₂, SnO₂ and In₂O₃. The methods agreed far better with each other than with those. The search can miss a lower form or path, which no later method would mend, and a measured barrier can include trapping or be along a harder direction.", "methods": [{"method": "r²SCAN", "program": "dft", "how": "Plane-wave PAW DFT, on the host's r²SCAN lattice, with the supercell fixed and all atoms free. Forms were relaxed from many starts and joined by climbing-image elastic bands, in r²SCAN at 420 eV, in 96 sites with one mean-value k-point. The search then went on from its low forms and hops in 288 sites with the Γ point. In all it took 190 relaxations and 179 bands in r²SCAN. r²SCAN's barrier is from single points on the deciding structures, at 520 eV with one mean-value k-point. Those runs were made earlier, and aren't among the times below.", "known_error": "It missed 5 measured barriers in oxides by 0.42 eV on average (at worst 1.16 too low).", "barrier_eV": 1.44}, {"method": "HSE06", "program": "dft", "how": "r²SCAN's value, plus the change from r²SCAN to HSE06 in self-consistent single points, in 96 sites at 520 eV with one mean-value k-point.", "known_error": "It missed 5 measured barriers in oxides by 0.44 eV on average (at worst 1.17 too low).", "doubts": ["Some of these results are doubtful; see the notes after them."], "barrier_eV": 1.64, "notes_on_the_results": {"doubts": ["r²SCAN's value in the smaller cell, where this and the later corrections are taken, differs from the larger cell's by 0.23 eV."]}}, {"method": "RPA+ on r²SCAN's orbitals", "program": "dft", "how": "r²SCAN's value, plus the change from r²SCAN to exact exchange with random-phase correlation and a local short-range correction, evaluated once on r²SCAN's orbitals. That is for the whole cell of 96 sites at 500 eV, without the cores' correlation, at the one k-point (½, ½, 0).", "known_error": "It missed 5 measured barriers in oxides by 0.47 eV on average (at worst 1.16 too low). Another k-point moved its change by up to 0.24 eV in a test with a small gap, and by 0.03 or less in four others.", "barrier_eV": 1.44, "each_run_with_its_scf": ["61.3 minutes on 60 vCPUs, with 38 GiB", "65.8 minutes on 60 vCPUs, with 38 GiB"]}, {"method": "RPA+ on HSE06's orbitals", "program": "dft", "how": "HSE06's value, plus the change from HSE06 to exact exchange with random-phase correlation and a local short-range correction, evaluated once on HSE06's orbitals. That is for the whole cell of 96 sites at 500 eV, without the cores' correlation, at the one k-point (½, ½, 0).", "known_error": "It missed 5 measured barriers in oxides by 0.47 eV on average (at worst 1.16 too low). Other k-points moved its change by up to 0.05 eV in five hops in Si and Ge.", "barrier_eV": 1.48, "each_run_with_its_scf": ["87.1 minutes on 60 vCPUs, with 60 GiB", "77.6 minutes on 60 vCPUs, with 60 GiB"]}, {"method": "CCSD(T) embedded in RPA+", "program": "dft", "how": "The value in RPA+ on HSE06's orbitals, plus the change when coupled cluster with singles, doubles and perturbative triples replaces it for a region around the defect, in the same cell and at the same k-point. It keeps about 8 to 11 virtual natural orbitals for each occupied one, with an MP2 correction for more. The rest of the crystal stays in RPA+.", "known_error": "It missed 5 measured barriers in oxides by 0.46 eV on average (at worst 1.13 too low). A larger region or more virtual orbitals moved it by up to 0.03 eV in five simple closed-shell hops.", "why_null": "It wasn't run, since a region of whole shells, with all the nearest neighbours of the atoms that change, would have over about 48 occupied orbitals, the limit that was set for these machines' memory.", "barrier_eV": null}], "structures": {"about": "r²SCAN's places in the smaller cell, in Å, of the atoms near the change, at the minimum and then at the saddle, where like atoms are paired by nearness. The saddle needn't lie beside the minimum, so the arrows needn't show a single hop, and an atom's periodic image may be nearer to the guest than the place that is shown.", "unit_cell_ang": [[5.246, 0.0, 0.0], [0.0, 5.03, 0.0], [0.0, 0.0, 5.059]], "supercell_ang": [[10.493, 0.0, 0.0], [5.246, 10.061, 0.0], [5.246, 0.0, 10.118]], "atoms": ["P 0.00 0.00 0.00 → 0.11 0.28 -0.80", "O -0.04 1.47 -3.42 → -0.05 1.27 -2.56", "O -0.05 1.18 1.24 → -0.14 1.70 1.76", "O 1.08 -0.99 0.87 → 0.45 -0.58 0.57", "O -1.22 -0.91 0.78 → -1.98 -1.51 1.06", "O -1.25 0.81 -0.86 → -1.31 0.80 -0.52", "O 0.19 -1.08 -1.28 → 0.26 -1.03 -1.62", "O 1.13 1.06 -0.72 → 1.22 1.37 -0.61", "Hf -1.02 -0.22 -2.82 → -1.17 -0.36 -3.10", "Hf -0.95 0.08 2.75 → -1.00 -0.07 2.36", "Hf 2.75 -0.12 -0.02 → 2.55 -0.21 0.11", "Hf 1.77 2.55 2.38 → 1.66 2.55 2.37", "Hf -0.66 -2.75 -0.18 → -0.67 -2.64 -0.12", "Hf -0.61 2.54 -5.15 → -0.66 2.59 -5.33", "Hf 1.73 2.45 -2.73 → 1.74 2.48 -2.67", "Hf -0.68 2.72 -0.17 → -0.68 2.82 -0.05", "Hf -3.20 -0.16 -0.12 → -3.32 -0.23 -0.16", "Hf 1.75 -2.49 2.36 → 1.85 -2.73 2.64", "Hf -3.54 -2.73 2.56 → -3.52 -2.52 2.34", "O -2.63 0.88 1.71 → -2.76 0.82 1.71", "O 0.66 3.74 1.10 → 0.62 3.97 1.09", "O 0.65 3.82 -3.95 → 0.58 3.65 -3.95", "O -2.26 -1.55 -1.42 → -2.20 -1.43 -1.55", "O -2.19 -1.45 3.51 → -2.14 -1.53 3.60", "O -4.10 -1.45 1.09 → -4.60 -1.14 1.11", "O 2.52 0.73 -3.38 → 2.51 0.77 -3.37", "O 0.80 1.31 3.81 → 1.18 1.55 4.18", "O 2.77 0.95 1.74 → 2.64 0.80 1.88", "O 3.74 -1.39 1.21 → 3.39 -1.58 1.22", "O -2.72 0.81 -3.39 → -2.79 0.76 -3.41", "O -1.98 3.54 1.12 → -2.05 3.57 1.13", "O -2.50 -4.02 1.41 → -2.58 -4.15 1.56", "O 0.57 -1.19 -3.87 → 0.57 -1.18 -4.04", "O -0.01 -3.42 1.62 → 0.03 -3.37 1.66", "O 0.42 -1.23 3.56 → 0.51 -1.18 3.41", "O -1.99 3.50 -3.93 → -1.99 3.42 -3.96", "O 0.88 1.30 -6.14 → 1.11 1.52 -5.89", "O 0.49 3.75 -1.44 → 0.51 3.86 -1.42", "O -1.70 0.93 4.37 → -1.46 0.79 4.22", "O -1.66 0.91 -5.81 → -1.37 0.70 -5.60", "O 0.47 3.85 3.63 → 0.47 3.90 3.63", "O 1.13 -3.47 -0.88 → 1.13 -3.39 -0.89", "O 3.14 -1.57 -1.42 → 3.07 -1.56 -1.40", "Hf 1.91 -0.24 -5.17 → 2.03 -0.18 -5.23", "O -2.16 3.50 -1.43 → -2.17 3.47 -1.42", "Hf -0.62 2.58 4.93 → -0.59 2.51 4.89", "O -2.22 3.47 3.64 → -2.16 3.48 3.66"]}, "run_times": ["r²SCAN single point, in the DFT code, 2 runs (97 atoms): 16 to 17 s each on 16 vCPUs (AMD EPYC).", "HSE06 single point, in the DFT code, 2 runs (97 atoms): 79 s each on 16 vCPUs (AMD EPYC).", "RPA+ single point on r²SCAN's orbitals, in the DFT code, 2 runs (97 atoms): 3,679 to 3,949 s each on 60 vCPUs (Intel Xeon).", "RPA+ single point on HSE06's orbitals, in the DFT code, 2 runs (97 atoms): 4,657 to 5,230 s each on 60 vCPUs (Intel Xeon)."]}